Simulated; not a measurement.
{"subject": "Diffusion of one Ti adatom at a close-packed step of fcc Co(100)", "series": ["Adatoms at a close-packed step of fcc Co(100), in which the adatom changes", "Ti adatoms at a close-packed step of metals' fcc (100) faces, in which the substrate's metal changes"], "substrate": "The cell has Co₈₀ and one adatom, in 10.06 × 11.52 Å at 84°, and is 23.1 Å high. It was cut from the fcc crystal (a = 3.557 Å in RPBE), with close-packed rows along x, and its lowest 40 atoms are held. The slab is the vicinal (9 1 1) face, whose straight steps have no kinks and lie only four or five rows apart. In RPBE the slab's moments of over 0.3 μB are all parallel. The clean slab was relaxed in each semilocal method, also from one random shake, which found nothing lower by over 0.02 eV. No other reconstruction was tried, whatever the real face does.", "method": {"RPBE": "Plane-wave PAW in the DFT code, with a cutoff of 420 eV (the middle of a smooth one), 3 × 3 k-points centred on Γ, Gaussian smearing of 0.15 eV extrapolated to zero, and a dipole correction. Spin is collinear, with a free moment. Each site and saddle is converged to 0.03 eV/Å on DFT's own forces, and each saddle's DFT curvature along its path is negative or nearly zero, unless a doubt says otherwise. Forces had an SCF tolerance of 1e-6 eV an atom, which is looser than the default. Each energy had the default, and the program's search for lower electronic states. In a magnetic slab that search keeps the order of the slab's moments.", "r²SCAN+rVV10": "Converged in the same way at its own lattice constant (-1.5%), with a cutoff of 510 eV. RPBE's points didn't give its barriers, so it had a search of its own, from those paths.", "search": "The learned potential PET-OMat-S v1.0.0, corrected to this case's 47 RPBE points, proposed the structures. From 18 unlike places it found 4 sites and traced 6 paths between sites, and 1 exchange with one surface atom, of which DFT followed the lowest if it came within about 0.6 eV of the hops. Every energy here is DFT's, but which sites a saddle joins, and the stability of each point in other directions, rest on that corrected potential.", "left_out": "The energies have no zero-point or thermal part, and no spin–orbit coupling. The cell is neutral, and the surface has no defects but those named."}, "known_errors": ["Against 5 measured barriers along steps, r²SCAN+rVV10's median error is 35% (0.27 eV), and against 10 measured Ehrlich–Schwoebel barriers it is 0.15 eV (120% of their mean size), with 0.68 eV the worst. PBEsol's are 39% and 136%, and RPBE's 30% and 98%. Always guessing the median measured value would err by 18% and 0.05 eV (44%), so both miss our marks. It was noticed afterwards that one measured descent probably counts from a trap at the step's brink. Counted so, r²SCAN+rVV10's median error falls to 0.10 eV (85%), which still misses. Real steps have kinks, at which descent can be easier. On flat faces, mostly of metals, r²SCAN+rVV10's barriers have a median error of 26% against 87 measurements, which misses our mark of 20%.", "Against 26 measured adsorption energies of metal atoms, nearly all on metals, r²SCAN+rVV10's median error is 26% (0.53 eV; always guessing the measured median gives 15%), and it binds too strongly in 21. That misses our mark of 10%.", "A harder search from other starts, begun on another potential, was made for 7 random cases of this sort (1 slower one had not ended, and may do worse). It changed none of 27 barriers by over 0.03 eV, and 1 more had a value in only one of the searches. Rearranged structures are only met by chance, and it met one over 0.1 eV below the usual search's lowest in none of those cases.", "In 4 random cases at steps, one more layer with a finer k-mesh and more vacuum changed barriers by a mean of 0.02 eV (4% of their mean size) and at most 0.05 eV, and adsorption energies by a mean of 0.01 eV (1% or less of their mean size) and at most 0.01 eV. It changed one case's Ehrlich–Schwoebel barriers by more, from +0.09 to -0.06 eV by a hop, and from -0.07 to -0.16 by exchange. Wider terraces weren't tried. "], "meanings": "An adsorption energy is from the clean slab and the free atom, and is negative where the atom binds. The terrace's hop runs along the step, between the first and second rows behind the edge's own. A barrier for descending counts from the lowest site at the brink, or from the terrace's if the brink has none. An Ehrlich–Schwoebel barrier is the descent's saddle less that of the terrace's hop. In an exchange the adatom takes the place of an atom of the edge, and pushes it out to the step's foot. Exchange on the terrace and along the foot isn't covered, though on some (100) faces it is the terrace's easier move.", "energies_eV": {"barrier for hopping on the terrace": {"RPBE": 0.362, "r²SCAN+rVV10": 0.278}, "barrier for hopping along the step's foot": {"RPBE": 0.186, "r²SCAN+rVV10": 0.118}, "barrier for descending by a hop": {"RPBE": 0.891, "r²SCAN+rVV10": 0.721}, "Ehrlich–Schwoebel barrier, by a hop": {"RPBE": 0.634, "r²SCAN+rVV10": 0.483}, "barrier for descending by exchange": {"RPBE": 0.51}, "Ehrlich–Schwoebel barrier, by exchange": {"RPBE": 0.253}, "energy at the step's foot, from the terrace": {"RPBE": -0.436, "r²SCAN+rVV10": -0.739}, "adsorption energy at the step's foot": {"RPBE": -5.314, "r²SCAN+rVV10": -5.25}}, "not_found": ["r²SCAN+rVV10 has no barrier for descending by exchange, as it didn't converge on a saddle at the top of the path."], "rates_per_second": {"about": "At 25, 100, 250 and 400 °C, for crossing one copy of that saddle from the site that its barrier counts from, by transition-state theory with no tunnelling or recrossing. Every method takes RPBE's prefactors, which treat the adatom alone, on a held slab, as a quantum harmonic oscillator. The prefactors haven't been checked against measurements, and an error of 0.1 eV in a barrier changes a rate 49-fold at 25 °C and 5.6-fold at 400 °C.", "hopping on the terrace": {"prefactor": "2.3e12, 2.3e12, 2.3e12, 2.3e12 (from vibrations of 2.7, 2.7 and 6.5 THz at the site, and 3.0 and 6.9 THz across the saddle)", "RPBE": "1.7e6, 2.9e7, 7.4e8, 4.4e9", "r²SCAN+rVV10": "4.5e7, 4.0e8, 4.8e9, 1.9e10"}, "hopping along the step's foot": {"prefactor": "2.3e12, 2.3e12, 2.3e12, 2.3e12 (from vibrations of 2.3, 3.2 and 6.2 THz at the site, and 2.9 and 6.6 THz across the saddle)", "note": "The barrier is under 3 kT from 250 °C in r²SCAN+rVV10. The motion is then no longer by separate hops, and the rate is only a scale.", "RPBE": "1.7e9, 7.2e9, 3.8e10, 9.5e10", "r²SCAN+rVV10": "2.4e10, 6.0e10, 1.7e11, 3.1e11"}, "descending by a hop": {"prefactor": "2.6e12, 2.6e12, 2.6e12, 2.6e12 (from vibrations of 2.5, 2.9 and 6.5 THz at the site, and 2.8 and 6.5 THz across the saddle)", "RPBE": "2.3e-3, 2.4e0, 6.9e3, 5.6e5", "r²SCAN+rVV10": "1.7e0, 4.8e2, 3.0e5, 1.1e7"}, "descending by exchange": {"prefactor": "2.3e12, 2.3e12, 2.3e12, 2.3e12 (assumed to be that for hopping on the terrace, so these rates may be tenfold off or more)", "RPBE": "5.4e3, 2.9e5, 2.8e7, 3.4e8"}}, "sites_and_saddles_in_RPBE": {"terrace site": {"nearest_neighbours_A": "2 Co at 2.38, 2 Co at 2.40", "distance_beyond_the_edge's_row_A": -3.74, "height_over_the_edge's_row_A": 1.64, "most_displaced_atom_of_the_slab": "Co, by 0.04 Å", "adatom's_Bader_charge_e": 0.92, "adatom's_Hirshfeld_moment_muB_along_the_top_layer's": -1.29, "change_in_the_work_function_eV": -0.57, "atoms_around_the_adatom_A": "Ti 0.00 0.00 0.00; Co 1.26 -1.00 -1.75; Co -1.28 -0.99 -1.75; Co 1.27 1.50 -1.37; Co -1.27 1.50 -1.37; Co -0.01 0.51 -3.26; Co -0.01 -1.97 -3.65; Co 2.51 0.52 -3.28; Co 0.00 3.01 -2.88; Co -2.52 0.52 -3.28"}, "saddle on the terrace": {"energy_over_the_terrace_site_eV": 0.362, "nearest_neighbours_A": "1 Co at 2.14, 1 Co at 2.16", "distance_beyond_the_edge's_row_A": -3.73, "height_over_the_edge's_row_A": 1.68, "most_displaced_atom_of_the_slab": "Co, by 0.10 Å", "adatom's_Bader_charge_e": 0.91, "adatom's_Hirshfeld_moment_muB_along_the_top_layer's": -1.16, "change_in_the_work_function_eV": -0.58, "adatom's_rough_share_of_the_motion_along_the_path": 0.97, "atoms_around_the_adatom_A": "Ti 0.00 0.00 0.00; Co 0.00 -1.00 -1.89; Co 0.00 1.55 -1.51; Co -2.47 1.47 -1.38; Co 2.47 1.47 -1.38; Co 2.47 -0.98 -1.76; Co -2.47 -0.98 -1.76; Co 1.29 0.52 -3.35; Co -1.29 0.52 -3.35; Co 0.00 3.92 -1.09; Co 0.00 -3.46 -2.20"}, "site at the brink": {"energy_over_the_terrace_site_eV": 0.105, "nearest_neighbours_A": "1 Co at 2.36, 1 Co at 2.37, 2 Co at 2.43", "distance_beyond_the_edge's_row_A": -1.29, "height_over_the_edge's_row_A": 1.65, "most_displaced_atom_of_the_slab": "Co, by 0.04 Å", "adatom's_Bader_charge_e": 0.91, "adatom's_Hirshfeld_moment_muB_along_the_top_layer's": -1.33, "change_in_the_work_function_eV": -0.62, "atoms_around_the_adatom_A": "Ti 0.00 0.00 0.00; Co -1.26 -0.91 -1.77; Co 1.28 -0.92 -1.77; Co -1.24 1.52 -1.43; Co 1.26 1.51 -1.42; Co 0.01 0.59 -3.27; Co 0.01 -1.90 -3.67; Co -2.51 0.58 -3.28; Co -1.25 -3.37 -2.14; Co 2.54 0.58 -3.28; Co 1.27 -3.38 -2.14; Co 0.01 3.11 -2.82"}, "saddle of the descent by a hop": {"energy_over_the_terrace_site_eV": 0.996, "nearest_neighbours_A": "2 Co at 2.11", "distance_beyond_the_edge's_row_A": 0.54, "height_over_the_edge's_row_A": 1.52, "most_displaced_atom_of_the_slab": "Co, by 0.10 Å", "adatom's_Bader_charge_e": 0.84, "adatom's_Hirshfeld_moment_muB_along_the_top_layer's": -1.11, "change_in_the_work_function_eV": -0.73, "adatom's_rough_share_of_the_motion_along_the_path": 0.93, "atoms_around_the_adatom_A": "Ti 0.00 0.00 0.00; Co 1.30 -0.30 -1.63; Co -1.31 -0.29 -1.63; Co 0.00 1.32 -2.93; Co -1.25 -2.72 -1.91; Co 1.25 -2.73 -1.91; Co 0.00 -1.27 -3.46; Co 3.74 -0.33 -1.58; Co -3.74 -0.32 -1.58; Co 2.54 1.27 -3.02; Co -2.54 1.27 -3.02"}, "saddle of the descent by exchange": {"energy_over_the_terrace_site_eV": 0.615, "nearest_neighbours_A": "1 Co at 2.16, 1 Co at 2.18", "distance_beyond_the_edge's_row_A": -0.93, "height_over_the_edge's_row_A": 1.0, "most_displaced_atom_of_the_slab": "Co, by 1.08 Å, with its neighbours 1 Ti at 2.18 Å", "adatom's_Bader_charge_e": 1.03, "adatom's_Hirshfeld_moment_muB_along_the_top_layer's": -0.89, "change_in_the_work_function_eV": -0.3, "adatom's_rough_share_of_the_motion_along_the_path": 0.27, "atoms_around_the_adatom_A": "Ti 0.00 0.00 0.00; Co -0.03 -1.76 -1.25; Co -0.03 2.11 -0.55; Co 2.41 1.13 -0.82; Co -2.46 1.16 -0.82; Co -1.22 0.15 -2.59; Co 1.20 0.09 -2.63; Co 2.45 -1.31 -1.14; Co -2.49 -1.30 -1.14; Co 1.28 2.59 -2.39; Co -1.36 2.70 -2.35; Co 1.26 -2.39 -3.13; Co -1.31 -2.38 -3.13"}, "site at the step's foot": {"energy_over_the_terrace_site_eV": -0.436, "nearest_neighbours_A": "4 Co at 2.42, 1 Co at 2.64", "distance_beyond_the_edge's_row_A": 2.62, "height_over_the_edge's_row_A": -0.06, "most_displaced_atom_of_the_slab": "Co, by 0.04 Å", "adatom's_Bader_charge_e": 1.03, "adatom's_Hirshfeld_moment_muB_along_the_top_layer's": -1.15, "change_in_the_work_function_eV": -0.33, "atoms_around_the_adatom_A": "Ti 0.00 0.00 0.00; Co -1.26 1.46 -1.46; Co -1.28 -1.05 -1.77; Co 1.27 1.45 -1.47; Co 1.29 -1.05 -1.77; Co 0.01 -2.62 -0.33; Co 0.00 0.45 -3.34; Co -2.50 -2.59 -0.34; Co 2.51 -2.59 -0.34; Co 0.00 2.95 -2.97"}, "saddle along the step's foot": {"energy_over_the_terrace_site_eV": -0.25, "nearest_neighbours_A": "1 Co at 2.19, 1 Co at 2.37, 1 Co at 2.60, 1 Co at 2.61", "distance_beyond_the_edge's_row_A": 2.3, "height_over_the_edge's_row_A": 0.11, "most_displaced_atom_of_the_slab": "Co, by 0.19 Å", "adatom's_Bader_charge_e": 1.02, "adatom's_Hirshfeld_moment_muB_along_the_top_layer's": -1.16, "change_in_the_work_function_eV": -0.29, "adatom's_rough_share_of_the_motion_along_the_path": 0.95, "atoms_around_the_adatom_A": "Ti 0.00 0.00 0.00; Co 0.00 -0.72 -2.07; Co 0.00 1.75 -1.60; Co 1.26 -2.23 -0.44; Co -1.25 -2.25 -0.44; Co -2.48 -0.67 -1.82; Co 2.49 -0.66 -1.82; Co -2.48 1.79 -1.55; Co 2.48 1.79 -1.55; Co -1.28 0.81 -3.49; Co 1.28 0.81 -3.49; Co 0.00 -3.21 -2.29"}}, "clean_surface": {"work_function_eV": {"RPBE": 4.29, "r²SCAN+rVV10": 4.43}, "largest_Hirshfeld_moment_of_an_atom_muB": {"RPBE": 1.94, "r²SCAN+rVV10": 1.98}}, "free_atom": {"moment_muB": {"RPBE": 3.7, "r²SCAN+rVV10": 4.0}, "note": "Each is that method's lowest state, while the real atom has 2 unpaired electrons (by ASE's table)."}, "run_times": ["r²SCAN+rVV10 relaxation of a bulk metal in the DFT code (1 atoms): 13 s on 8 vCPUs (AMD EPYC).", "r²SCAN+rVV10 relaxation of a clean slab (80 atoms): 1,008 s on 16 vCPUs (AMD EPYC).", "RPBE relaxation of a bulk metal in the DFT code (1 atoms): 6 s on 8 vCPUs (AMD EPYC).", "RPBE relaxation of a clean slab, 2 runs (80 atoms): 89 to 420 s each on 16 vCPUs (AMD EPYC, Intel Xeon).", "search for sites and paths on the learned potential PET-OMat-S v1.0.0 (81 atoms): 237 s on 8 vCPUs (Intel Xeon).", "RPBE single points that steer the search in the DFT code, 7 runs (81 atoms): 22 to 26 s each on one H100.", "search for sites and paths on the learned potential PET-OMat-S v1.0.0, corrected to the DFT points so far, 9 runs (81 atoms): 177 to 482 s each on 8 vCPUs (AMD EPYC, Intel Xeon).", "RPBE points that settle a minimum, and its search for lower states, in the DFT code, 3 runs (81 atoms): 38 to 69 s each on one H100.", "RPBE points that settle a saddle, and its search for lower states, in the DFT code, 4 runs (81 atoms): 40 to 134 s each on one H100.", "RPBE single point of a clean slab, with the search for lower states, in the DFT code (80 atoms): 527 s on 16 vCPUs (Intel Xeon).", "RPBE states of a free atom in the DFT code (1 atoms): 65 s on 8 vCPUs (AMD EPYC).", "RPBE single points for the adatom's vibrations in the DFT code, 6 runs (81 atoms): 30 to 54 s each on one H100.", "r²SCAN+rVV10 single point of a clean slab, with the search for lower states, in the DFT code (80 atoms): 1,203 s on 16 vCPUs (AMD EPYC 9755).", "r²SCAN+rVV10 states of a free atom in the DFT code (1 atoms): 75 s on 8 vCPUs (AMD EPYC).", "r²SCAN+rVV10 points that settle a minimum, and its search for lower states, in the DFT code, 6 runs (81 atoms): 60 to 105 s each on one H100.", "r²SCAN+rVV10 points that settle a saddle, and its search for lower states, in the DFT code, 8 runs (81 atoms): 75 to 616 s each on one H100.", "r²SCAN+rVV10 single points that steer the search in the DFT code, 2 runs (81 atoms): 21 to 29 s each on one H100."]}